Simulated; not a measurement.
{"formula": "CsScTe2", "space_group": "R-3m", "property": "refractive index and optical absorption", "method": {"name": "r²SCAN with spin–orbit coupling, by independent particles, with the shift that would give HSE06's gap without the coupling, and without excitons, local fields or phonons", "program": "dft", "known_error": "In our tests it missed 15 measured gaps of compounds of Tl, Pb or Bi by 0.4 eV on average, mostly too low, and eight refractive indices were 4% too high."}, "notes": ["Each transition is smeared by 0.1 eV, which limits how well an onset is placed.", "The onsets share the error of HSE06's gap. In our tests on 150 semiconductors to which it gave 1 to 4 eV, HSE06 missed the measured gap by 0.3 eV on average, and was up to about 1 eV too narrow in ionic ones.", "The remaining notes are on the crystal's structure and ground state.", "Without spin–orbit coupling, a narrow gap in r²SCAN+rVV10 of a compound of Sb, Te, Hg or Tl can be too wide as well as too narrow.", "With spin–orbit coupling a gap in r²SCAN+rVV10 is usually too narrow, so it needn't be nearer the real one than the gap without."], "values": {"refractive_index_at_long_wavelengths": 2.65, "electronic_permittivity": 7.01, "refractive_index_at_589_nm": 3.28, "refractive_index_at_589_nm_by_polarisation": {"across c": 3.46, "along c": 2.91}, "birefringence_at_long_wavelengths": 0.197, "birefringence_at_589_nm": 0.548, "abbe_number": null, "onset_of_direct_absorption_at_1_per_μm_eV": 1.86, "onset_above_band_gap_eV": 0.62, "onset_of_direct_absorption_at_10_per_μm_eV": 2.23, "direct_absorption_at_589_nm_per_μm": 6.4, "efficiency_of_an_ideal_solar_cell_0.5_μm_thick_by_direct_absorption_percent": 15.0}, "structure": {"cell": {"a": 4.316, "c": 26.364}, "sites": [["Cs", "3a", 0, 0, 0], ["Sc", "3b", 0, 0, 0.5], ["Te", "6c", 0, 0, 0.2274]], "relaxed_in": "r²SCAN+rVV10", "starting_structure": "a calculated one, made by putting other elements into a structure from the Materials Project or the Crystallography Open Database and relaxing it with the learned potential PET-OMat"}, "ground_state": {"method": "r²SCAN+rVV10", "program": "dft", "energy_above_hull_meV_per_atom": 0, "magnetic_order": "none"}, "notes_on_the_results": {"notes": ["Every transition is moved up by 0.47 eV, which without the coupling would make the least direct gap 2.15 eV, as in HSE06. The coupling narrows r²SCAN's least direct gap by 0.29 eV, to 1.38 eV, which the shift makes 1.86 eV. It narrows r²SCAN's band gap by 0.29 eV, and the same change turns the 1.53 eV in HSE06 into 1.24 eV.", "Some polarisation reaches 1 per μm at 1.86 eV, and at 2.13 eV all of them do, a spread of 0.28 eV. By axis, it is first reached at 1.86 eV across c and 2.13 eV along c.", "Up to 9 eV, the mean ε₂, smoothed by 0.1 eV, has peaks of 6.0 at 3.1 eV, 8.2 at 4.0 eV and 7.1 at 6.7 eV.", "Light of 589 nm lies above the direct gap, so the index there is the real part of a complex one, which we haven't tested and which can change fast with the wavelength. The mean index doesn't rise from 656 nm to 486, where it is 3.17 and 3.14, so it has no Abbe number.", "Sunlight (AM1.5G) offers 37.9 mA/cm² above the band gap of 1.24 eV, of which a film 500 nm thick on a mirror, with no reflection at its front, absorbs 17.6 by direct transitions. With only the radiative loss of a perfect absorber with that gap, a film's efficiency would be 15.0%. With so indirect a gap a real film also absorbs with a phonon's help, as silicon does, and could be far more efficient.", "Without the coupling, by the same functional and shift, absorption would reach 1 per μm at 2.15 eV, which is 0.62 eV above its band gap of 1.53 eV; the spread between polarisations would be 0.28 eV; the index at 589 nm would be 3.30; a film's efficiency would be 12.8%."]}, "run_times": {"this_property": ["r²SCAN single point, 2 runs (4 atoms): 7 s (81 k-points) and 11 s (338 k-points) on 4 vCPUs (Intel Xeon).", "r²SCAN single point with band energies, 2 runs (4 atoms, 81 k-points): 4 s (bands at 8 k-points) and 6 s (bands at 51 k-points) on 4 vCPUs (Intel Xeon).", "HSE06 single point with band energies (4 atoms, 100 k-points, bands at 2 k-points): 11 s on 16 vCPUs (AMD EPYC).", "r²SCAN+SOC single point with band energies (4 atoms, 81 k-points, with a search for the band edges over many further k-points): 7 s on 16 vCPUs (Intel Xeon).", "r²SCAN+SOC single point with independent-particle optics (4 atoms, 256 k-points, 16,384-point k-mesh for the optics, 112 bands): 9.1 min on 16 vCPUs (Intel Xeon).", "r²SCAN single point with independent-particle optics (4 atoms, 256 k-points, 16,384-point k-mesh for the optics, 56 bands): 43 s on 16 vCPUs (Intel Xeon).", "r²SCAN single point with independent-particle optics (4 atoms, 196 k-points, 56 bands, k·p interpolation between the k-points): 40 s on 4 vCPUs (Intel Xeon).", "Together these used 2.8 vCPU-hours."]}}